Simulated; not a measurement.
{"formula": "Pd4AuSb", "space_group": "C2/m", "property": "orbital make-up of the electronic states", "method": {"name": "r²SCAN, with Löwdin's projections of the states", "program": "our DFT code", "known_error": "In our tests on 61 crystals, our DFT code and VASP agreed within 0.05 eV on a centre and 1 point on a share nine times in ten, but another choice of orbitals often changes a share by 10 to 60% of itself, and typically moves a centre by 0.1 eV, or by 0.3 for an early metal's d and 0.7 for a metal's p."}, "notes": ["Our DFT code projects the states on free atoms' orbitals, made orthogonal by Löwdin's method, and our own script averages over energy, so counts and shares are approximate.", "A shell's centre is the mean energy of the middle 80% of its filled states, over all its element's atoms, and its marks are the means around their 10% and 90% points. Its count includes its share of the bonds, so a formally empty shell has one too.", "Energies are from the Fermi level, and states are counted down to −12 eV, or −17 for Sb 5s and Sb 5p. A shell may have gaps between its marks, so its centre is a mean and needn't be a level. Weight in a distant band can pull a mark far out, and the centre too.", "Densities of states are of both spins, and are converged to about 5%, except beside narrow peaks and in dips. Those at the Fermi level are averaged over about 0.1 eV, so beside a steep edge they take in its tail.", "The rest of the states lies in shells that aren't named, such as most elements' outer s, or in no orbital, as between the atoms. Most metals' empty p shells aren't projected on, so their neighbours' counts and shares take in part of that weight.", "These states are calculated without spin–orbit coupling, which would split Au 5d and Sb 5p."], "structure": {"cell": {"a": 8.884, "b": 3.981, "c": 5.82, "beta": 109.09}, "sites": [["Pd", "4i", 0.335, 0, 0.1699], ["Pd", "4i", 0.3335, 0, 0.6661], ["Au", "2a", 0, 0, 0], ["Sb", "2c", 0, 0, 0.5]], "relaxed_in": "r²SCAN", "starting_structure": "a calculated one from the Alexandria database"}, "values": {"filled_shells": {"Pd 4d": {"electrons_per_atom": 9.4, "centre_eV": -2.67, "lower_mark_eV": -5.0, "upper_mark_eV": -0.9}, "Au 5d": {"electrons_per_atom": 9.7, "centre_eV": -4.52, "lower_mark_eV": -5.8, "upper_mark_eV": -1.9}, "Sb 5s": {"electrons_per_atom": 1.6, "centre_eV": -10.16, "lower_mark_eV": -11.5, "upper_mark_eV": -2.2}, "Sb 5p": {"electrons_per_atom": 3.1, "centre_eV": -4.84, "lower_mark_eV": -6.7, "upper_mark_eV": -1.2}}, "states_at_the_fermi_level_per_eV_per_atom": 0.41, "mean_states_per_eV_per_atom_in_ranges_from_the_fermi_level": {"−1.5 to 0 eV": 1.19, "−0.3 to 0 eV": 0.39, "0 to 0.3 eV": 0.41, "0 to 1.5 eV": 0.37}, "shares_at_the_fermi_level_percent": {"Pd 4d": 53, "Sb 5p": 20, "Au 5d": 5, "Sb 5s": 4, "the rest": 18}, "states_at_the_fermi_level_per_eV_per_atom_of_its_element": {"Pd 4d": 0.33, "Au 5d": 0.13, "Sb 5s": 0.094, "Sb 5p": 0.49}}, "ground_state": {"method": "r²SCAN", "program": "our DFT code", "energy_above_hull_meV_per_atom": 55, "magnetic_order": "none"}, "notes_on_the_results": {"notes": ["Within 1.5 eV of the Fermi level the density of states, per eV and atom and averaged over about 0.1 eV, is highest (2.02) at −1.10 eV. Within 1.5 eV of the Fermi level it is lowest (0.29) at +1.45 eV."]}, "run_times": {"this_property": ["Our DFT code, r²SCAN single point with density of states (6 atoms, 700 k-points, 3,888-point k-mesh for the density of states): 23 s on 16 vCPUs (AMD EPYC)."]}}